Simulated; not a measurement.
{"formula": "SrGdCuTeSe2", "space_group": "Cmcm", "property": "effective masses", "method": {"name": "r²SCAN+rVV10 without spin–orbit coupling or phonons, as the bare bands' conductivity masses, averaged over each edge's carriers at 300 K", "program": "The DFT code and BoltzTraP2 26.3.1", "known_error": "We have no test on magnets, whose masses depend strongly on the functional."}, "notes": ["A carrier's mass is the harmonic mean over directions.", "The distance to the next band is the least at one k-point, among the states within 0.1 eV of the edge.", "Spin–orbit coupling on its heavy atoms can change the masses markedly.", "The moments are held in their order, which a real crystal may have lost at 300 K. Another order, even of nearly the same energy, can halve or double a heavy mass.", "The remaining notes are on the crystal's structure and ground state.", "Without spin–orbit coupling, a narrow gap in r²SCAN+rVV10 of a compound of Sb, Te, Hg or Tl can be too wide as well as too narrow.", "r²SCAN+rVV10 can choose the wrong magnetic order, or give one to a crystal that really has none."], "caution": "The crystal's structure or ground state is in some doubt; see the notes after the results.", "structure": {"cell": {"a": 4.147, "b": 13.925, "c": 11.19}, "sites": [["Sr", "4c", 0, 0.2256, 0.25], ["Gd", "4a", 0, 0, 0], ["Cu", "4c", 0, 0.5259, 0.25], ["Te", "4c", 0, 0.9099, 0.25], ["Se", "8f", 0, 0.3683, 0.5745]], "relaxed_in": "r²SCAN+rVV10", "starting_structure": "a calculated one from the Open Quantum Materials Database"}, "values": {"electron_mass_mₑ": 0.75, "electron_masses_by_direction_mₑ": {"along a": 0.4, "along c": 1.1, "along b": 1.6}, "electron_density_of_states_mass_mₑ": 0.94, "effective_density_of_conduction_states_at_300_K_per_cm3": 2.3e+19, "distance_to_the_next_conduction_band_of_its_spin_eV": 0.23, "hole_mass_mₑ": 0.6, "hole_masses_by_direction_mₑ": {"along a": 0.25, "along c": 1.1, "along b": 11}, "hole_density_of_states_mass_mₑ": 1.1, "effective_density_of_valence_states_at_300_K_per_cm3": 3.1e+19, "distance_to_the_next_valence_band_of_its_spin_eV": 0.09}, "ground_state": {"method": "r²SCAN+rVV10", "program": "dft", "energy_above_hull_meV_per_atom": 23, "magnetic_order": "antiferromagnetic", "kind_of_order_is_decided_in_this_method": false}, "notes_on_the_results": {"notes": ["The magnetic cell is twice as large as the crystal's primitive cell. That folds the bands, so the next band can be the same one, brought from another wavevector.", "The remaining notes are on the crystal's structure and ground state.", "The magnetic order is undecided, since the lowest states are too close to rank with confidence.", "The gap depends on the order: in r²SCAN+rVV10 and on the same k-points, another state, with a net moment of 7.0 μB per formula unit, has a gap that is 0.26 eV narrower."]}, "run_times": {"this_property": ["r²SCAN+rVV10 single point with band energies, 6 runs (24 atoms, 72 k-points, spin-polarised): from 1.9 min (bands at 32 k-points) to 6.5 min (bands at 258 k-points) on 16 vCPUs (Intel Xeon), summing to 29 min.", "BoltzTraP2, band interpolation and Boltzmann transport (24 atoms, 12 bands, 693 irreducible k-points): 27 s on 4 vCPUs (AMD EPYC).", "Together these used 7.7 vCPU-hours."]}}